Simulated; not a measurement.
{"formula": "KBaNbS4", "space_group": "Pnma", "property": "Bader charges", "method": {"name": "r²SCAN+rVV10, with Bader's analysis of the density", "program": "our DFT code", "known_error": "In our tests on over 100 crystals, our DFT code's and VASP's mean charges of an element differed by 0.01 e in the median, and by about 0.3 e at most, in perchlorates, where our DFT code's match a calculation with all the electrons."}, "notes": ["A Bader charge is not an oxidation state: in a salt it's usually smaller, and in an alloy it also counts how the atoms share the space.", "Our own script averages the atoms' charges, and gives any maximum of the density on a bond between two like atoms of a non-metal or metalloid to those atoms.", "The remaining notes are on the crystal's structure and ground state.", "The gap in r²SCAN+rVV10 is typically 20 to 30% too narrow, by our tests."], "structure": {"cell": {"a": 9.184, "b": 6.949, "c": 12.521}, "sites": [["K", "4c", 0.136, 0.25, 0.0823], ["Ba", "4c", 0.4749, 0.25, 0.8253], ["Nb", "4c", 0.2326, 0.25, 0.4239], ["S", "4c", 0.305, 0.25, 0.5976], ["S", "4c", 0.4849, 0.25, 0.0875], ["S", "8d", 0.1732, 0.0109, 0.8426]], "relaxed_in": "r²SCAN+rVV10", "starting_structure": "a calculated one from the Materials Project"}, "values": {"mean_charges_e": {"K": 0.85, "Ba": 1.53, "Nb": 1.91, "S": -1.07}, "mean_basin_volumes_Å3": {"K": 22.6, "Ba": 26.7, "Nb": 14.1, "S": 34.1}}, "ground_state": {"method": "r²SCAN+rVV10", "program": "our DFT code", "energy_above_hull_meV_per_atom": 0, "magnetic_order": "none"}, "run_times": {"this_property": ["Our DFT code, r²SCAN+rVV10 single point with Bader charges (28 atoms, 48 k-points): 28 s on 16 vCPUs (AMD EPYC)."]}}